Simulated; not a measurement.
{"title": "On α-AlF₃(01-12) at its fivefold site, one Al atom takes 2 Br in exchange for the surface's halide", "sort": "ligand exchange", "process": "A model of a step in thermal atomic layer etching. Materials and reagents are varied systematically, so this pair needn't be a known or workable etch.", "surface": "α-AlF₃(01-12) at its fivefold site. The reacting atom is one of the top Al atoms, chosen for its low coordination. It starts with 5 F as neighbours, of which no F is terminal.", "notation": "Each energy is that of its equation's right side less the left, so it's negative where energy is released. What isn't in square brackets is a gas.", "series": [{"series": "On fluorides and fluorinated surfaces, a metal atom takes 2 Br in exchange for the surface's halide", "what_changes": "the surface", "here": "α-AlF₃(01-12) at its fivefold site"}, {"series": "On surfaces of AlF₃, a metal atom takes 2 Br in exchange for the surface's halide", "what_changes": "the face or the site", "here": "α-AlF₃(01-12) at its fivefold site"}, {"series": "On the fivefold site of the (01-12) face of a trifluoride of corner-sharing octahedra, a metal atom takes 2 Br in exchange for the surface's halide", "what_changes": "the compound", "here": "AlF₃"}, {"series": "On α-AlF₃(01-12) at its fivefold site, one Al atom takes 2 of an anionic ligand in exchange for the surface's halide", "what_changes": "the ligand", "here": "Br"}, {"series": "On α-AlF₃(01-12) at its fivefold site, one Al atom takes one Br after another", "what_changes": "their number", "here": 2}], "method": {"slab": "The slab was cut from the crystal, at r²SCAN+rVV10's lattice, as a stoichiometric and nonpolar one whose ending the learned potential PET-MAD chose. Both its sides were relaxed in r²SCAN+rVV10 before its lowest atoms were held. For this record DFT relaxed all but the 56 held atoms of the slab's 192 (Al₄₈F₁₄₄), in a periodic cell of 13.87 by 13.87 Å at 88° (1.92 nm²) that is 30 Å high.", "dft": "Plane-wave PAW DFT in our DFT code, with a cutoff of 570 eV (around which the plane waves fade out), the Γ point alone, Gaussian smearing of 0.02 eV and a dipole correction. Each gas is one molecule in a box, at the same cutoff. Structures were converged on r²SCAN+rVV10's own forces, to 0.03 eV/Å unless a doubt says otherwise, by our optimiser, in which a learned potential only chooses the next point. Each energy is then a single point with a search for lower electronic states, magnetic ones included. The values in HSE06-D3(BJ), rev-vdW-DF2, RPBE and ωB97M-V are such single points on r²SCAN+rVV10's structures, and not those methods' own minima or saddles. RPBE has no dispersion term, so can put a state that dispersion binds, as it does a large adsorbed molecule, far too high.", "search": "Each changed surface was searched with the potential PET-MAD-S 1.6, learned from r²SCAN without spin, with D3(BJ) added, in 240 to 576 relaxations from random starts, short hot dynamics, ligands placed anew and hops of anions. Only forms in which every ligand is whole and bonded to the reacting atom, and no other metal atom has moved by over 1.6 Å, were counted. Those counts include a deeper search, from new starts and with more moves of anions, for the surface with 2 Br on its Al atom and 2 F fewer and the surface without its Al atom and 3 F. The vacancy was also searched without the limit on moves. More starts were then made from these states' forms and their relatives' (with other ligands, or more or fewer, on this slab or a like one), and most were first relaxed and ranked with a second learned potential. Such a start led DFT to the given form of [the surface without its Al atom and 3 F, with its other metal atoms free to change sites]. This record's counts and times leave out that ranking, and the starts that weren't kept. Molecules' shapes and spins were searched with the learned potential OrbMol-v2. DFT relaxed the lowest one or few of each, and its own lowest is given. A lower form may exist.", "crystal": "The bulk crystal is AlF₃ in the space group R-3c, relaxed in r²SCAN+rVV10, with a 5×5×5 mesh of k-points."}, "known_errors": ["This sort missed our check against the temperatures at which chlorosilanes and TiCl₄ begin to etch fluoride powders, which tests only an order. Over 17 cases, the energy of an atom's whole removal from one flat face in r²SCAN+rVV10 put 28 of 38 like pairs (74%) in the measured order, where the mark was 75% and chance gives 50%. Those cases rest on seven slabs, and no other ligand or sort of surface was tested.", "A search with twice the effort and another seed led DFT to a form of one of the changed surfaces over 0.1 eV lower in 11 of 46 repeated cases (by up to 1.33 eV). Those repeats were made without any deeper search. On halides, slabs with 1.5 to 2.1 times the atoms changed 12 cases' energies by 0.076 eV on average (2.1% of their mean size), and by at most 0.22. VASP, on the same structures and where it found the same total moments, changed 26 cases' energies by 0.035 eV on average (1.3% of their mean size), and by at most 0.18. A finer k-mesh changed 24 cases' energies by 0.007 eV on average (0.2% of their mean size), and by at most 0.08.", "With two or more ligands on the atom, one search alone can miss a far lower form. ", "Molecules and crystals passed our check of the changes between like cases, against measured or tabulated enthalpies, which include the vibrations that these energies lack. r²SCAN+rVV10's mean errors, with their shares of the enthalpies' mean size, were 0.17 eV (5%) for 19 sublimations of halides, 0.10 eV (9%) for 13 gaseous dimers and adducts, 0.31 eV (33%) for 9 gas reactions that each exchange two to four F for Cl (half of it from InF₃ alone) and 0.33 eV (35%) for 4 reactions that form gaseous acetylacetonates. In the first two groups its values mostly lie above the enthalpies. On r²SCAN+rVV10's structures the four shares were 4, 8, 50 and 52% in HSE06-D3(BJ); 11, 10, 39 and 46% in rev-vdW-DF2; 43, 42, 41 and 53% in RPBE; 4, 5, 35 and 24% in ωB97M-V.", "Energies are electronic ones, extrapolated to no smearing, with no zero-point, thermal or entropy terms and no spin–orbit coupling. They hold for this slab and coverage, and the slab's size wasn't varied for this case.", "These are differences between minima. No barrier was calculated, nor any decomposition of the ligands, and each gas is the one written molecule, though some would condense or form larger ones."], "values": [{"quantity": "energy to take up the last ligand from its acid", "definition": "[the surface with 1 Br on its Al atom and 1 F fewer] + HBr → [the surface with 2 Br on its Al atom and 2 F fewer] + HF", "eV": {"r²SCAN+rVV10": 0.57, "HSE06-D3(BJ)": 0.46, "rev-vdW-DF2": 0.61, "RPBE": 0.91, "ωB97M-V": 0.53}, "agreement": "The 4 methods with dispersion agree on the sign, and span 0.15 eV, or 26% of r²SCAN+rVV10's value. RPBE, without dispersion, has the same sign as r²SCAN+rVV10."}, {"quantity": "energy for the atom to leave with its ligands", "definition": "[the surface with 2 Br on its Al atom and 2 F fewer] → [the surface without its Al atom and 3 F] + AlFBr₂", "eV": {"r²SCAN+rVV10": 4.51, "HSE06-D3(BJ)": 4.08, "rev-vdW-DF2": 3.62, "RPBE": 1.48, "ωB97M-V": 4.38}, "agreement": "The 4 methods with dispersion agree on the sign, and span 0.89 eV, or 20% of r²SCAN+rVV10's value. RPBE, without dispersion, has the same sign as r²SCAN+rVV10."}, {"quantity": "energy for the atom to leave as its plain halide", "definition": "[the starting surface] → [the surface without its Al atom and 3 F] + AlF₃", "eV": {"r²SCAN+rVV10": 5.7, "HSE06-D3(BJ)": 5.23, "rev-vdW-DF2": 4.76, "RPBE": 3.24, "ωB97M-V": 5.46}, "agreement": "The 4 methods with dispersion agree on the sign, and span 0.94 eV, or 16% of r²SCAN+rVV10's value. RPBE, without dispersion, has the same sign as r²SCAN+rVV10."}, {"quantity": "energy of the whole removal from this site", "definition": "[the starting surface] + 2 HBr → [the surface without its Al atom and 3 F] + AlFBr₂ + 2 HF", "eV": {"r²SCAN+rVV10": 6.13, "HSE06-D3(BJ)": 5.5, "rev-vdW-DF2": 5.25, "RPBE": 3.63, "ωB97M-V": 5.9}, "agreement": "The 4 methods with dispersion agree on the sign, and span 0.88 eV, or 14% of r²SCAN+rVV10's value. RPBE, without dispersion, has the same sign as r²SCAN+rVV10."}, {"quantity": "energy of the vacancy's healing", "definition": "[the surface without its Al atom and 3 F] → [the surface without its Al atom and 3 F, with its other metal atoms free to change sites]", "eV": {"r²SCAN+rVV10": -0.71, "HSE06-D3(BJ)": -0.54, "rev-vdW-DF2": -0.72, "RPBE": -0.78, "ωB97M-V": -0.74}, "agreement": "The 4 methods with dispersion agree on the sign, and span 0.20 eV, or 28% of r²SCAN+rVV10's value. RPBE, without dispersion, has the same sign as r²SCAN+rVV10."}, {"quantity": "energy of the whole removal from the bulk crystal", "definition": "[one Al atom's share of the bulk crystal] + 2 HBr → AlFBr₂ + 2 HF", "eV": {"r²SCAN+rVV10": 3.87, "HSE06-D3(BJ)": 3.41, "rev-vdW-DF2": 3.32, "RPBE": 2.2, "ωB97M-V": 3.69}, "agreement": "The 4 methods with dispersion agree on the sign, and span 0.55 eV, or 14% of r²SCAN+rVV10's value. RPBE, without dispersion, has the same sign as r²SCAN+rVV10."}, {"quantity": "dimerisation energy of the product", "definition": "2 AlFBr₂ → (AlFBr₂)₂", "eV": {"r²SCAN+rVV10": -2.03, "HSE06-D3(BJ)": -1.92, "rev-vdW-DF2": -1.73, "RPBE": -1.34, "ωB97M-V": -1.95}, "agreement": "The 4 methods with dispersion agree on the sign, and span 0.30 eV, or 15% of r²SCAN+rVV10's value. RPBE, without dispersion, has the same sign as r²SCAN+rVV10."}, {"quantity": "energy to take up the last ligand from another reagent", "definition": "[the surface with 1 Br on its Al atom and 1 F fewer] + SiBr₄ → [the surface with 2 Br on its Al atom and 2 F fewer] + SiFBr₃", "eV": {"r²SCAN+rVV10": 0.03, "HSE06-D3(BJ)": 0.06, "rev-vdW-DF2": 0.13, "RPBE": 0.45, "ωB97M-V": -0.01}, "agreement": "The 4 methods with dispersion lie on both sides of zero, and span 0.14 eV."}, {"quantity": "energy of the whole removal from this site by that reagent", "definition": "[the starting surface] + 2 SiBr₄ → [the surface without its Al atom and 3 F] + AlFBr₂ + 2 SiFBr₃", "eV": {"r²SCAN+rVV10": 5.04, "HSE06-D3(BJ)": 4.69, "rev-vdW-DF2": 4.29, "RPBE": 2.71, "ωB97M-V": 4.83}, "agreement": "The 4 methods with dispersion agree on the sign, and span 0.75 eV, or 15% of r²SCAN+rVV10's value. RPBE, without dispersion, has the same sign as r²SCAN+rVV10."}], "notes": ["In the search for the surface with 1 Br on its Al atom and 1 F fewer, the learned potential met a form 0.67 eV below its own lowest, in which a ligand was no longer bonded to the reacting atom, and which DFT didn't calculate. That form was passed over, so the state may be metastable.", "With 1 Br, 1 of the surface's own F has gone to a new site, and that state's energy includes this, on which the methods can differ much.", "In the search for the surface with 2 Br on its Al atom and 2 F fewer, the learned potential met a form 1.01 eV below its own lowest, in which a ligand was no longer bonded to the reacting atom, and which DFT didn't calculate. That form was passed over, so the state may be metastable.", "The energies of leaving and removal are to the vacancy at the atom's own site. Adding the energy of healing gives them once its neighbours have moved."], "states": {"about": "All of these are r²SCAN+rVV10's, unless a key names another method. An atom's number is its place in the cell, and a bonded neighbour is any atom within about 1.3 times the sum of the covalent radii. A slab's gap and edges are those of the whole thin slab at its k-points, surface states and underside included, so they aren't the material's own. Where a molecule has no bound empty level, its LUMO is a state of its box. The dipole is the whole cell's, and is positive where its positive end is on top. Numbers differ from state to state. Positions are those of the reacting atom, its ligands and their bonded neighbours, or of the atoms around a vacancy, with the vacuum along +z.", "each": [{"state": "the starting surface", "formula": "Al₄₈F₁₄₄", "bonded_neighbours_Å": {"Al16": "F102 1.73, F103 1.75, F101 1.76, F100 1.76, F104 1.76"}, "bonds_that_tie_it_to_the_surface_Å": {"Al16": [1.73, 1.75, 1.76, 1.76, 1.76]}, "bader_charges_e": {"Al16": 2.66}, "gap_eV": {"r²SCAN+rVV10": 6.76, "HSE06-D3(BJ)": 8.2}, "band_edges_from_the_vacuum_eV": {"r²SCAN+rVV10": {"highest_filled": -10.18, "lowest_empty": -3.42}, "HSE06-D3(BJ)": {"highest_filled": -11.37, "lowest_empty": -3.17}}, "dipole_e_Å": 0.0, "positions_Å": "Al16 10.92 3.88 14.53; F100 12.66 4.09 14.42; F101 10.80 5.52 15.13; F102 10.51 4.20 12.88; F103 9.29 3.56 15.10; F104 11.20 2.14 14.41"}, {"state": "the surface with 1 Br on its Al atom and 1 F fewer", "formula": "Al₄₈BrF₁₄₃", "other_starts_relaxed_by_dft_lie_higher_by_eV": [0.08, 0.13], "bonded_neighbours_Å": {"Al16": "F103 1.75, F100 1.77, F102 1.81, F101 1.81, F104 1.82, Br192 2.75"}, "bonds_that_tie_it_to_the_surface_Å": {"Al16": [1.75, 1.77, 1.81, 1.81, 1.82]}, "ligands'_bonds_to_metal_atoms_Å": ["Br: Br192–Al16 2.75, Br192–Al18 2.45"], "rise_from_its_starting_place_Å": 0.1, "bader_charges_e": {"Al16": 2.64, "Br192": -0.75}, "gap_eV": {"r²SCAN+rVV10": 4.86, "HSE06-D3(BJ)": 5.67}, "dipole_e_Å": 0.3}, {"state": "the surface with 2 Br on its Al atom and 2 F fewer", "formula": "Al₄₈Br₂F₁₄₂", "bonded_neighbours_Å": {"Al16": "F102 1.75, F100 1.77, F176 1.79, F101 1.82, Br191 2.53, Br192 2.78"}, "bonds_that_tie_it_to_the_surface_Å": {"Al16": [1.75, 1.77, 1.79, 1.82]}, "ligands'_bonds_to_metal_atoms_Å": ["Br: Br191–Al15 2.50, Br191–Al16 2.53", "Br: Br192–Al16 2.78, Br192–Al18 2.46"], "rise_from_its_starting_place_Å": 0.18, "bader_charges_e": {"Al16": 2.6, "Br191": -0.75, "Br192": -0.75, "sum over the ligands": -1.5}, "gap_eV": {"r²SCAN+rVV10": 5.35, "HSE06-D3(BJ)": 6.16}, "band_edges_from_the_vacuum_eV": {"r²SCAN+rVV10": {"highest_filled": -8.41, "lowest_empty": -3.06}, "HSE06-D3(BJ)": {"highest_filled": -9.0, "lowest_empty": -2.83}}, "dipole_e_Å": 0.48, "positions_Å": "Al15 11.21 7.67 14.77; Al16 10.96 3.59 14.71; Al18 10.90 0.32 14.81; F100 12.68 3.99 14.52; F101 10.62 4.17 13.02; F102 9.23 3.41 14.93; F176 11.25 1.96 14.03; Br191 10.74 5.65 16.16; Br192 10.95 1.75 16.80"}, {"state": "HBr", "formula": "HBr", "bonded_neighbours_Å": {"H1": "Br2 1.42"}, "bader_charges_e": {"H1": 0.13, "Br2": -0.13}}, {"state": "HF", "formula": "HF", "bonded_neighbours_Å": {"H1": "F2 0.92"}, "bader_charges_e": {"H1": 0.72, "F2": -0.72}}, {"state": "the surface without its Al atom and 3 F", "formula": "Al₄₇F₁₄₁", "other_starts_relaxed_by_dft_lie_higher_by_eV": [0.11, 0.18, 0.31], "bonded_neighbours_Å": {"F100": "Al14 1.70", "F101": "Al17 1.64", "Al35": "F176 1.64, F146 1.74, F91 1.78, F103 1.85, F141 1.87", "Al15": "F174 1.64, F98 1.77, F97 1.80, F99 1.82, F137 1.84", "Al17": "F101 1.64, F60 1.76, F114 1.81, F64 1.83, F102 1.83", "Al44": "F179 1.64, F171 1.72, F166 1.77, F167 1.85, F172 1.88", "F99": "Al43 1.78, Al15 1.82", "Al43": "F170 1.73, F168 1.75, F172 1.76, F169 1.77, F99 1.78"}, "gap_eV": {"r²SCAN+rVV10": 6.02, "HSE06-D3(BJ)": 7.42}, "dipole_e_Å": 0.46, "positions_Å": "Al15 11.12 7.30 14.75; Al17 10.87 0.34 14.80; Al35 7.53 3.87 14.70; Al43 14.56 7.33 14.50; Al44 14.53 3.80 14.86; F99 12.89 7.02 15.03; F100 10.51 4.28 12.85; F101 11.01 1.89 15.33"}, {"state": "AlFBr₂", "formula": "AlBr₂F", "bonded_neighbours_Å": {"Al1": "F2 1.63, Br4 2.22, Br3 2.22"}, "bader_charges_e": {"Al1": 2.44, "F2": -0.88, "Br3": -0.78, "Br4": -0.78}, "homo_lumo_gap_eV": {"r²SCAN+rVV10": 5.91, "HSE06-D3(BJ)": 6.46}, "positions_Å": "Al1 8.28 8.24 7.87; F2 8.94 8.61 6.42; Br3 7.07 6.40 8.06; Br4 8.64 9.60 9.58"}, {"state": "AlF₃", "formula": "AlF₃", "bonded_neighbours_Å": {"Al1": "F4 1.63, F3 1.63, F2 1.63"}, "bader_charges_e": {"Al1": 2.6, "F4": -0.87}}, {"state": "the surface without its Al atom and 3 F, with its other metal atoms free to change sites", "formula": "Al₄₇F₁₄₁", "other_starts_relaxed_by_dft_lie_higher_by_eV": [0.34, 0.46, 0.76, 0.89], "bonded_neighbours_Å": {"Al44": "F101 1.77, F100 1.78, F99 1.81, F91 1.90, F102 1.93, F142 1.97", "F102": "Al17 1.89, Al44 1.93", "F99": "Al44 1.81, Al15 1.90", "F100": "Al44 1.78, Al14 1.80", "F101": "Al44 1.77, Al35 1.84", "Al35": "F177 1.63, F175 1.81, F104 1.82, F178 1.83, F101 1.84", "Al16": "F136 1.76, F149 1.78, F105 1.80, F178 1.82, F104 1.82, F103 1.83", "Al33": "F171 1.63, F148 1.77, F147 1.80, F172 1.81, F166 1.89"}, "gap_eV": {"r²SCAN+rVV10": 6.68, "HSE06-D3(BJ)": 8.1}, "dipole_e_Å": 0.27}, {"state": "(AlFBr₂)₂", "formula": "Al₂Br₄F₂", "bonded_neighbours_Å": {"Al1": "F6 1.81, F2 1.81, Br3 2.22, Br4 2.22", "Al5": "F2 1.81, F6 1.81, Br7 2.22, Br8 2.22"}, "bader_charges_e": {"Al1": 2.48, "Al5": 2.48, "F6": -0.91, "Br8": -0.78}}, {"state": "SiBr₄", "formula": "SiBr₄", "bonded_neighbours_Å": {"Si1": "Br4 2.19, Br3 2.19, Br5 2.19, Br2 2.19"}, "bader_charges_e": {"Si1": 2.72, "Br5": -0.68}}, {"state": "SiFBr₃", "formula": "SiBr₃F", "bonded_neighbours_Å": {"Si1": "F2 1.58, Br3 2.18, Br4 2.18, Br5 2.18"}, "bader_charges_e": {"Si1": 2.94, "F2": -0.86, "Br5": -0.69}}]}, "run_times": ["r²SCAN+rVV10 relaxation in our DFT code, with the learned potential PET-MAD choosing the steps, 15 runs (188 to 192 atoms): 57 to 247 s each on 16 vCPUs (AMD EPYC, AMD EPYC 9755, Intel Xeon, Intel Xeon 6975P-C).", "r²SCAN+rVV10 single point in our DFT code, with a search for lower electronic states, 15 runs (188 to 192 atoms): 75 to 232 s each on 16 vCPUs (AMD EPYC, AMD EPYC 9755, Intel Xeon, Intel Xeon 6975P-C).", "search for low forms with the learned potential PET-MAD and D3(BJ), 5 runs (188 to 192 atoms): 2,287 to 7,490 s each on 16 vCPUs (AMD EPYC, Intel Xeon).", "search for low forms with the learned potential PET-MAD and D3(BJ), 3 runs (188 to 192 atoms): 2,976 to 3,801 s each on 32 vCPUs (AMD EPYC).", "rev-vdW-DF2 single point in our DFT code, with a search for lower electronic states, 5 runs (188 to 192 atoms): 57 to 162 s each on 16 vCPUs (AMD EPYC, AMD EPYC 9755).", "RPBE single point in our DFT code, with a search for lower electronic states, 5 runs (188 to 192 atoms): 40 to 109 s each on 16 vCPUs (AMD EPYC, AMD EPYC 9755, Intel Xeon).", "HSE06-D3(BJ) single point in our DFT code, with a search for lower electronic states, 3 runs (188 to 192 atoms): 16 to 24 s each on one H200.", "ωB97M-V single point in our DFT code, with a search for lower electronic states, 3 runs (188 to 192 atoms): 42 to 52 s each on one H200.", "HSE06-D3(BJ) single point in our DFT code, with a search for lower electronic states (192 atoms): 1,324 s on 16 vCPUs (Intel Xeon).", "ωB97M-V single point in our DFT code, with a search for lower electronic states (192 atoms): 1,720 s on 16 vCPUs (Intel Xeon).", "search for a molecule's low forms with the learned potential OrbMol-v2, 7 runs (2 to 7 atoms): 8 to 21 s each on 8 vCPUs (AMD EPYC, Intel Xeon).", "r²SCAN+rVV10 relaxation of a molecule in our DFT code, with the learned potential OrbMol-v2 choosing the steps, 7 runs (2 to 8 atoms): 12 to 32 s each on 16 vCPUs (AMD EPYC).", "r²SCAN+rVV10 single point of a molecule in our DFT code, with a search for lower electronic states, 6 runs (2 to 5 atoms): 29 to 55 s each on 8 vCPUs (AMD EPYC).", "rev-vdW-DF2 single point of a molecule in our DFT code, with a search for lower electronic states, 6 runs (2 to 5 atoms): 18 to 45 s each on 8 vCPUs (AMD EPYC).", "RPBE single point of a molecule in our DFT code, with a search for lower electronic states, 6 runs (2 to 5 atoms): 9 to 19 s each on 8 vCPUs (AMD EPYC).", "HSE06-D3(BJ) single point of a molecule in our DFT code, with a search for lower electronic states, 4 runs (2 to 4 atoms): 19 to 47 s each on 8 vCPUs (AMD EPYC).", "ωB97M-V single point of a molecule in our DFT code, with a search for lower electronic states, 4 runs (2 to 4 atoms): 59 to 135 s each on 8 vCPUs (AMD EPYC, Intel Xeon).", "HSE06-D3(BJ) single point in our DFT code, with a search for lower electronic states (188 atoms): 29 s on one H100.", "ωB97M-V single point in our DFT code, with a search for lower electronic states (188 atoms): 46 s on one H100.", "r²SCAN+rVV10 single point of a molecule in our DFT code, with a search for lower electronic states (8 atoms): 63 s on 16 vCPUs (AMD EPYC).", "rev-vdW-DF2 single point of a molecule in our DFT code, with a search for lower electronic states (8 atoms): 29 s on 16 vCPUs (AMD EPYC).", "RPBE single point of a molecule in our DFT code, with a search for lower electronic states (8 atoms): 24 s on 16 vCPUs (AMD EPYC).", "HSE06-D3(BJ) single point of a molecule in our DFT code, with a search for lower electronic states, 3 runs (5 to 8 atoms): 8 to 11 s each on one H200.", "ωB97M-V single point of a molecule in our DFT code, with a search for lower electronic states, 2 runs (5 to 8 atoms): 14 to 17 s each on one H200.", "ωB97M-V single point of a molecule in our DFT code, with a search for lower electronic states (5 atoms): 17 s on one H100.", "r²SCAN+rVV10 single point of the bulk crystal in our DFT code, with a search for lower electronic states (8 atoms): 4 s on 16 vCPUs (AMD EPYC).", "rev-vdW-DF2 single point of the bulk crystal in our DFT code, with a search for lower electronic states (8 atoms): 4 s on 16 vCPUs (AMD EPYC).", "RPBE single point of the bulk crystal in our DFT code, with a search for lower electronic states (8 atoms): 3 s on 16 vCPUs (AMD EPYC).", "HSE06-D3(BJ) single point of the bulk crystal in our DFT code, with a search for lower electronic states (8 atoms): 42 s on 16 vCPUs (AMD EPYC).", "ωB97M-V single point of the bulk crystal in our DFT code, with a search for lower electronic states (8 atoms): 23 s on one H200."]}